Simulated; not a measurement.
{"material": "amorphous SiO₂/largely crystalline HfO₂ with an oxide layer of 50% Mg and 50% Th", "family": "dipole layers between amorphous silica and largely crystalline hafnia", "design": {"dopant": "Th", "codopant": "Mg", "share": 50}, "added_cations_1e14_per_cm2": {"Mg": 3.63, "Th": 3.63}, "method": "Learned potentials made this structure. NEP89 quenched the two films, and PET-MAD relaxed them, and then, with every mass set to 25 u, melted the middle of the stack at 5000 K, held it at 3200 K for 4.5 ps, cooled it to 1400 K in 9 ps and then to 100 K, and relaxed it. r²SCAN at 500 eV (PAW, Γ point, dipole correction) then relaxed it for up to 12 steps, towards 0.12 eV/Å. Atoms tagged 0 stayed where the potentials put them, and those tagged 2 moved as one body. The undoped stacks' and crystalline oxides' values were calculated beforehand in the DFT code, with the same PAW files. A threshold shift is the vacuum step of a blank, which is the same stack with a layer of HfO₂, less this stack's.", "check_against_measurements": "This method missed its check: for six elements, differences between mean shifts were 0.32 V off, where 0.25 was allowed and predicting no change gives 0.44. That supports a large change's direction, and not its size. The other quantities are unchecked. No measured shift was compared for Th.", "limits": "There is no silicon channel, gate metal or fixed charge, and the layer was put at the interface by hand. The potentials have no explicit long-range electrostatics. PET-MAD's energies favour large dipoles more than r²SCAN's do, so it probably exaggerates differences between layers. The slab's free faces can set its gap. The melt's height is fixed by an assumed volume for each oxide, which the added thickness mostly repeats.", "note": "This is one small glass. Its step scatters from glass to glass by 0.6 to 1.2 V, depending on the layer, so only the mean of many is a prediction. A state's shares are as the DFT code divides it among the atoms, and another division would give other shares.", "zero_of_the_shifts": "The blank only adds HfO₂ to HfO₂, which should shift nothing, yet its vacuum step lies 0.26 ± 0.05 V from that of the stack with no layer, for an unknown cause. So the zero of these shifts is unsure by about that much, and those from the blank were mostly more negative than the measured ones.", "threshold_shift_of_all_cells_V": {"mean": -0.279, "standard_error": 0.066, "cells": 128, "mean_from_the_stack_with_no_layer": -0.014}, "r2SCAN": {"vacuum_step_hafnia_less_silica_eV": -1.66, "slab_gap_eV": 4.478, "highest_filled_state_shares": {"Si": 0.01, "O": 0.93, "Hf": 0.01, "Th": 0.03, "Mg": 0.02}, "lowest_empty_state_shares": {"Si": 0.0, "O": 0.43, "Hf": 0.54, "Th": 0.02, "Mg": 0.01}, "threshold_shift_V": 0.267, "largest_force_left_eV_per_angstrom": 0.105, "dopants": {"Mg": {"effective_coordination_number": 4.36, "oxygen_bond_angstrom": 1.998, "share_of_its_oxygens_on_Si": 0.33, "share_of_its_oxygens_on_Hf": 0.47}, "Th": {"effective_coordination_number": 5.89, "oxygen_bond_angstrom": 2.342, "share_of_its_oxygens_on_Si": 0.35, "share_of_its_oxygens_on_Hf": 0.52}}, "Si_O_Si_bridges": 44, "oxygens_on_one_Si": 8, "O_O_bonds": 0}, "structure_from_the_learned_potentials": {"cell_angstrom": [10.5, 10.5, 29.0], "elements": "Si O O O O O O O O O Si Si O Si O O O O O Si O O Si Si Si O O Si O O O O O Si Si Si Si O O O Si O Si O O Si O Si O O O O O O O Si Si O O Si O Si Si O O Si O O O O O Si Hf Hf O Hf Hf O O O Hf O Hf O O O O O O O O O O O Hf Hf O O O O O O O O O O O Hf O O O Hf O Hf Hf O Hf O O Hf O Hf Hf O O Hf O O Hf O O Hf Hf O Hf O O O Hf O Hf O O Hf O O Th O O O Th Mg O O O O O Th Mg Th O O Mg Mg", "tags": "01001000000011111010000110011010001111010101011010101011001001100001111011121212221222222221112211222112122112121211121212221112211121211112122111111111111111111111", "positions_angstrom": [[1.001, 0.464, 6.458], [0.807, 9.266, 10.276], [0.733, 9.462, 5.832], [10.414, 1.648, 6.117], [7.983, 8.024, 14.054], [9.079, 9.995, 8.796], [3.467, 5.588, 7.671], [7.79, 6.24, 5.47], [2.524, 7.428, 5.845], [0.857, 7.606, 7.783], [3.625, 1.691, 6.922], [9.263, 5.832, 6.053], [7.137, 0.924, 12.502], [6.397, 8.422, 13.928], [4.639, 1.213, 13.189], [6.568, 1.992, 14.934], [6.308, 5.831, 12.417], [1.061, 4.887, 8.02], [0.413, 10.296, 12.764], [0.24, 6.236, 8.413], [2.949, 3.075, 7.409], [9.174, 3.035, 8.15], [0.988, 7.881, 6.181], [7.429, 4.992, 11.657], [2.486, 4.24, 11.455], [4.939, 6.402, 5.522], [7.831, 2.153, 6.092], [8.017, 2.215, 12.022], [10.487, 6.337, 9.983], [4.55, 7.909, 7.602], [4.699, 1.582, 10.527], [6.599, 3.22, 8.15], [0.977, 0.293, 8.064], [2.572, 4.368, 8.283], [6.129, 0.914, 13.791], [0.064, 10.388, 9.303], [10.452, 5.809, 11.518], [7.346, 9.054, 10.645], [10.41, 6.859, 5.46], [5.62, 8.415, 12.483], [3.802, 6.824, 6.637], [8.168, 2.282, 10.388], [9.294, 2.764, 6.526], [7.576, 4.725, 10.017], [5.089, 1.95, 6.254], [5.816, 8.495, 10.9], [2.862, 4.218, 9.862], [7.906, 3.385, 9.127], [0.062, 1.772, 19.092], [3.947, 0.714, 8.155], [2.837, 2.763, 12.056], [9.305, 6.053, 7.677], [0.305, 1.067, 10.445], [6.349, 5.993, 7.632], [9.218, 2.326, 13.128], [3.759, 1.455, 11.852], [7.565, 9.588, 9.126], [6.233, 4.165, 5.695], [0.885, 4.475, 11.589], [6.339, 5.727, 6.026], [6.504, 0.295, 8.9], [4.956, 0.423, 9.403], [1.148, 10.466, 11.362], [2.498, 0.951, 6.01], [7.126, 8.416, 8.107], [6.422, 2.822, 6.563], [9.533, 4.225, 5.801], [8.945, 5.476, 12.038], [5.673, 7.178, 9.945], [7.137, 3.542, 12.39], [4.74, 9.525, 10.216], [5.906, 7.376, 8.337], [1.611, 8.021, 19.446], [6.964, 0.29, 18.216], [0.058, 9.419, 19.787], [8.758, 7.084, 23.111], [6.886, 5.474, 18.156], [1.755, 8.338, 21.526], [3.506, 4.261, 19.868], [1.758, 0.363, 21.721], [3.507, 9.75, 22.01], [5.257, 8.338, 21.528], [3.606, 0.215, 18.239], [0.01, 5.934, 23.534], [3.507, 3.127, 23.481], [8.758, 5.611, 21.725], [0.008, 8.374, 23.483], [5.256, 3.087, 21.525], [7.003, 3.126, 23.481], [7.007, 8.376, 23.486], [3.509, 0.687, 23.535], [9.946, 10.3, 15.249], [0.223, 7.519, 16.152], [8.573, 9.576, 17.856], [3.508, 4.499, 22.01], [0.008, 9.748, 22.013], [0.502, 6.951, 12.478], [2.229, 1.225, 17.178], [0.008, 3.125, 23.479], [7.006, 0.686, 23.54], [1.758, 3.088, 21.525], [5.261, 1.501, 17.708], [0.042, 4.149, 19.902], [3.508, 5.936, 23.537], [8.299, 6.857, 17.401], [8.757, 8.338, 21.528], [5.259, 0.362, 21.721], [10.153, 5.952, 17.389], [3.378, 6.153, 16.006], [5.256, 5.613, 21.722], [5.274, 9.487, 17.924], [7.007, 9.749, 22.015], [8.426, 1.72, 17.426], [1.759, 7.083, 23.108], [2.22, 7.754, 16.187], [2.009, 8.588, 14.499], [5.232, 8.061, 19.417], [8.756, 0.362, 21.726], [6.774, 4.74, 15.92], [5.258, 1.834, 23.108], [6.995, 4.239, 19.812], [8.757, 1.834, 23.11], [5.257, 7.084, 23.111], [7.006, 5.937, 23.535], [3.878, 3.549, 15.203], [3.501, 5.492, 18.117], [3.453, 1.722, 19.582], [0.008, 0.686, 23.535], [1.759, 1.835, 23.108], [10.23, 6.95, 19.252], [6.964, 9.541, 19.878], [1.709, 2.976, 19.402], [7.006, 4.5, 22.01], [7.044, 1.728, 19.618], [0.008, 4.499, 22.009], [9.472, 5.314, 15.496], [7.027, 6.974, 19.631], [8.812, 4.318, 17.854], [8.673, 8.212, 19.363], [1.76, 5.613, 21.718], [8.848, 2.933, 19.344], [3.504, 8.377, 23.48], [8.757, 3.088, 21.526], [5.234, 2.823, 19.459], [5.188, 4.104, 17.905], [0.281, 2.381, 15.576], [0.003, 0.338, 17.273], [1.679, 6.516, 17.928], [5.763, 7.267, 14.87], [2.703, 0.244, 11.632], [10.312, 8.386, 13.95], [5.404, 2.962, 16.238], [3.479, 9.5, 19.888], [6.171, 9.942, 14.486], [3.305, 5.274, 12.374], [2.025, 3.98, 17.698], [3.455, 6.981, 19.587], [4.668, 5.349, 14.097], [0.004, 1.2, 13.986], [8.64, 3.276, 15.443], [2.133, 9.152, 17.714], [5.249, 6.64, 17.902], [7.701, 6.523, 15.415], [2.191, 2.894, 16.052]]}, "structure_after_r2SCAN": {"cell_angstrom": [10.5, 10.5, 29.0], "elements": "Si O O O O O O O O O Si Si O Si O O O O O Si O O Si Si Si O O Si O O O O O Si Si Si Si O O O Si O Si O O Si O Si O O O O O O O Si Si O O Si O Si Si O O Si O O O O O Si Hf Hf O Hf Hf O O O Hf O Hf O O O O O O O O O O O Hf Hf O O O O O O O O O O O Hf O O O Hf O Hf Hf O Hf O O Hf O Hf Hf O O Hf O O Hf O O Hf Hf O Hf O O O Hf O Hf O O Hf O O Th O O O Th Mg O O O O O Th Mg Th O O Mg Mg", "tags": "01001000000011111010000110011010001111010101011010101011001001100001111011121212221222222221112211222112122112121211121212221112211121211112122111111111111111111111", "positions_angstrom": [[1.001, 0.464, 6.458], [0.782, 9.314, 10.281], [0.733, 9.462, 5.832], [10.414, 1.648, 6.117], [7.963, 8.108, 13.862], [9.079, 9.995, 8.796], [3.467, 5.588, 7.671], [7.79, 6.24, 5.47], [2.524, 7.428, 5.845], [0.857, 7.606, 7.783], [3.625, 1.691, 6.922], [9.263, 5.832, 6.053], [7.096, 0.913, 12.44], [6.377, 8.488, 13.862], [4.602, 1.184, 13.154], [6.527, 2.043, 14.828], [6.378, 5.905, 12.388], [1.061, 4.887, 8.02], [0.457, 10.457, 12.681], [0.24, 6.236, 8.413], [2.949, 3.075, 7.409], [9.174, 3.035, 8.15], [0.988, 7.881, 6.181], [7.44, 5.002, 11.622], [2.499, 4.256, 11.416], [4.939, 6.402, 5.522], [7.831, 2.153, 6.092], [7.94, 2.225, 11.96], [10.483, 6.324, 9.987], [4.55, 7.909, 7.602], [4.766, 1.623, 10.504], [6.599, 3.22, 8.15], [0.977, 0.293, 8.064], [2.572, 4.368, 8.283], [6.098, 0.93, 13.731], [0.049, 10.416, 9.288], [10.468, 5.773, 11.518], [7.331, 9.048, 10.643], [10.41, 6.859, 5.46], [5.542, 8.464, 12.456], [3.802, 6.824, 6.637], [8.129, 2.26, 10.345], [9.294, 2.764, 6.526], [7.599, 4.739, 9.992], [5.089, 1.95, 6.254], [5.786, 8.504, 10.876], [2.882, 4.183, 9.841], [7.906, 3.385, 9.127], [-0.066, 1.877, 18.891], [3.947, 0.714, 8.155], [2.885, 2.804, 12.05], [9.305, 6.053, 7.677], [0.318, 1.145, 10.363], [6.349, 5.993, 7.632], [9.148, 2.369, 13.03], [3.786, 1.495, 11.795], [7.565, 9.588, 9.126], [6.233, 4.165, 5.695], [0.894, 4.435, 11.575], [6.339, 5.727, 6.026], [6.504, 0.295, 8.9], [4.961, 0.436, 9.391], [1.18, 10.567, 11.279], [2.498, 0.951, 6.01], [7.126, 8.416, 8.107], [6.422, 2.822, 6.563], [9.533, 4.225, 5.801], [8.971, 5.393, 12.034], [5.659, 7.178, 9.94], [7.048, 3.548, 12.311], [4.728, 9.537, 10.188], [5.906, 7.376, 8.337], [1.504, 8.147, 19.177], [6.845, 0.402, 17.941], [-0.061, 9.55, 19.487], [8.634, 7.2, 22.824], [6.783, 5.591, 17.886], [1.63, 8.454, 21.24], [3.376, 4.376, 19.59], [1.633, 0.48, 21.434], [3.382, 9.866, 21.724], [5.132, 8.454, 21.242], [3.486, 0.354, 18.002], [-0.114, 6.05, 23.248], [3.382, 3.244, 23.195], [8.633, 5.728, 21.438], [-0.117, 8.49, 23.196], [5.131, 3.204, 21.238], [6.878, 3.242, 23.194], [6.882, 8.493, 23.199], [3.384, 0.803, 23.248], [9.901, 10.4, 15.078], [0.167, 7.622, 15.886], [8.431, 9.672, 17.582], [3.383, 4.615, 21.723], [-0.117, 9.865, 21.726], [0.518, 6.908, 12.482], [2.077, 1.432, 17.06], [-0.117, 3.242, 23.193], [6.882, 0.803, 23.253], [1.633, 3.205, 21.238], [5.134, 1.617, 17.463], [-0.065, 4.275, 19.616], [3.383, 6.053, 23.251], [8.234, 6.951, 17.166], [8.632, 8.455, 21.242], [5.134, 0.479, 21.434], [10.103, 6.035, 17.153], [3.275, 6.265, 15.765], [5.132, 5.729, 21.435], [5.144, 9.604, 17.65], [6.882, 9.865, 21.728], [8.338, 1.823, 17.215], [1.634, 7.2, 22.822], [2.156, 7.896, 15.95], [1.983, 8.748, 14.289], [5.118, 8.181, 19.134], [8.632, 0.478, 21.439], [6.696, 4.819, 15.687], [5.133, 1.95, 22.822], [6.877, 4.352, 19.534], [8.632, 1.951, 22.823], [5.132, 7.2, 22.824], [6.881, 6.054, 23.248], [3.792, 3.632, 15.009], [3.388, 5.62, 17.879], [3.354, 1.836, 19.366], [-0.117, 0.803, 23.249], [1.634, 1.952, 22.822], [10.134, 7.08, 18.996], [6.839, 9.652, 19.596], [1.592, 3.073, 19.112], [6.881, 4.616, 21.723], [6.915, 1.831, 19.359], [-0.116, 4.616, 21.723], [9.421, 5.41, 15.282], [6.91, 7.085, 19.364], [8.72, 4.424, 17.603], [8.543, 8.297, 19.07], [1.635, 5.73, 21.432], [8.729, 3.035, 19.08], [3.379, 8.494, 23.194], [8.632, 3.204, 21.24], [5.121, 2.938, 19.191], [5.072, 4.227, 17.646], [0.199, 2.528, 15.405], [-0.108, 0.4, 17.116], [1.591, 6.666, 17.686], [5.788, 7.342, 14.824], [2.74, 0.304, 11.486], [10.27, 8.521, 13.737], [5.308, 3.051, 16.024], [3.356, 9.618, 19.617], [6.162, 9.987, 14.47], [3.306, 5.362, 12.238], [1.851, 4.16, 17.443], [3.344, 7.106, 19.34], [4.634, 5.467, 13.987], [-0.001, 1.332, 13.873], [8.577, 3.371, 15.258], [2.009, 9.312, 17.46], [5.135, 6.753, 17.653], [7.705, 6.568, 15.176], [2.082, 3.046, 15.839]]}, "run_times": ["melt and quench of 2 cells with the learned potential PET-MAD, 64 runs (164 atoms): 2,047 to 6,307 s each on 4 vCPUs (AMD EPYC, Intel Xeon).", "r²SCAN relaxation, 128 runs (164 atoms): 174 to 1,179 s each on 16 vCPUs (AMD EPYC, Intel Xeon).", "HSE06 single point, 4 runs (164 atoms): 700 to 747 s each on 16 vCPUs (AMD EPYC)."]}